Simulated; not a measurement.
{"formula": "CdTeO4", "space_group": "P2/c", "property": "relaxed structure and formation energy", "method": {"name": "r²SCAN", "program": "our DFT code", "known_error": "On oxides and halides in our tests, it missed measured formation enthalpies by 0.07 eV per atom and volumes by 1% on average. Its competing phases and elements may have used any of our builds. Put on one zero, their energies agreed within 0.13 meV per atom in nine of ten, but about one magnetic run in fifty ended in another state."}, "notes": ["A learned potential took the relaxation's first steps, and DFT finished it. No distortion of lower symmetry was looked for, except any that an order of spins or orbitals brings, so the crystal may be unstable against one.", "The values with spin–orbit coupling rest on a further run, with no atom moved. All the others leave it out. In our tests on six compounds, our DFT code and VASP differed by 0.01 eV per atom on average in the coupling's effect on the formation energy.", "The hull is built from a list of measured and predicted phases of these elements, in the same method. Most of those were relaxed by a learned potential and then loosely by DFT, which in a few left the potential's cell as it was.", "A label such as O1 counts that element's sites, in the structure's order.", "The formation energy is relative to hcp Cd, trigonal Te and O₂ molecules.", "The gap of an oxide of Zn, Cd, In or tetravalent Sn in r²SCAN is often half the real one."], "structure": {"cell": {"a": 5.055, "b": 5.862, "c": 5.186, "beta": 94.43}, "sites": [["Cd", "2e", 0, 0.1726, 0.25], ["Te", "2f", 0.5, 0.6577, 0.25], ["O", "4g", 0.2537, 0.1349, 0.612], ["O", "4g", 0.2969, 0.4044, 0.0555]], "relaxed_in": "r²SCAN", "before_relaxation": {"source": "a calculated one, made by putting other elements into a structure from the Materials Project or the Crystallography Open Database and relaxing it with the learned potential PET-OMat", "space_group": "P2/c", "cell": {"a": 5.108, "b": 6.017, "c": 5.256, "beta": 94.82}, "sites": [["Cd", "2e", 0, 0.1731, 0.25], ["Te", "2f", 0.5, 0.6556, 0.25], ["O", "4g", 0.2525, 0.1376, 0.6122], ["O", "4g", 0.2958, 0.405, 0.0543]]}}, "values": {"formation_energy_eV_per_atom": -1.178, "energy_above_hull_meV_per_atom": 12, "cohesive_energy_eV_per_atom": 3.63, "band_gap_eV": 1.29, "gap_is_direct": false, "least_direct_gap_eV": 1.66, "density_g_per_cm3": 6.59, "volume_Å3_per_atom": 12.77, "magnetic_order": "none", "formation_energy_with_spin_orbit_eV_per_atom": -1.165, "band_gap_with_spin_orbit_eV": 1.29, "least_direct_gap_with_spin_orbit_eV": 1.66, "dimensions_of_bonding": 3, "is_polar": false, "nearest_neighbours_Å": {"Te–O": 1.84, "Cd–O": 2.2}, "neighbours": {"Cd": "6 O (2 at 2.20, 2 at 2.31 and 2 at 2.36 Å) [CdO₆ octahedron, angles 80 to 108°]", "Te": "6 O (2 at 1.84, 2 at 1.99 and 2 at 2.03 Å) [TeO₆ octahedron, angles 75 to 101°]", "O1": "1 Te at 1.84 Å and 2 Cd at 2.20 and 2.36 Å", "O2": "2 Te at 1.99 and 2.03 Å (105° apart) and 1 Cd at 2.31 Å"}, "shortest_distances_of_other_pairs_Å": {"Cd–Cd": 3.29}, "lowest_mixture_of_other_formulas": [{"formula": "Cd2TeO5", "space_group": "C2/c", "share_of_atoms": 0.667, "formation_energy_eV_per_atom": -1.255, "structure_is_from": "Alexandria"}, {"formula": "TeO3", "space_group": "R-3c", "share_of_atoms": 0.333, "formation_energy_eV_per_atom": -0.932, "structure_is_from": "the Materials Project"}], "energy_above_that_mixture_meV_per_atom": -30}, "notes_on_the_results": {"notes": ["Through its 6 O, Cd shares edges with 2 Cd, and corners with 8 Te. Through its 6 O, Te shares edges with 2 Te, and corners with 8 Cd.", "The crystal lies 12 meV per atom above another structure of this formula, one built by analogy with a form of CaTeO₄, in space group Pbcn. That structure has a formation energy of −1.190 eV per atom and 13.2 Å³ per atom, and is listed with 24 atoms in its primitive cell. On its own mesh of k-points, that structure's gap is 1.7 eV in r²SCAN.", "No moments survive from a start with parallel spins.", "The band gap is indirect, from the zone-boundary point k = (0.5, 0, 0) to Γ. The least direct gap lies at Γ. Here k is in the reciprocal axes of the conventional cell."]}, "run_times": {"relaxation_and_ground_state": ["Our DFT code, r²SCAN single point, 3 runs (12 atoms): from 5 s (36 k-points) to 19 s (256 k-points) on 4 vCPUs (AMD EPYC), summing to 40 s.", "Our DFT code, r²SCAN relaxation (12 atoms, 60 k-points, 6 steps): 11 s on 4 vCPUs (AMD EPYC).", "Our DFT code, r²SCAN single point with band energies (12 atoms, 60 k-points, bands at 126 k-points): 8 s on 16 vCPUs (Intel Xeon).", "Our DFT code, r²SCAN single point with band energies (12 atoms, 60 k-points, bands at 10 k-points): 9 s on 4 vCPUs (AMD EPYC).", "Our DFT code, r²SCAN+SOC single point with band energies (12 atoms, 36 k-points, bands at 14 k-points): 4 s on 16 vCPUs (AMD EPYC).", "Together these used 7.2 vCPU-minutes."]}}